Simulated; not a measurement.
{"formula": "C14H21NO3", "space_group": "P2_1", "property": "electric field gradients and quadrupole couplings", "method": {"name": "r²SCAN+rVV10", "program": "dft", "known_error": "In our tests on 74 crystals, 83 quadrupole couplings of various elements lay typically 10% from the measured ones, and within 25% four times in five, though small ones can be far off."}, "notes": ["The gradients are for atoms at rest. Vzz is the tensor's principal value of largest size. A coupling is the size of eQVzz/h, for the isotope's tabulated quadrupole moment Q (Stone, IAEA, INDC(NDS)-0833, 2021). A site's number counts its element's sites in the structure's order.", "Our tests had no ²H, and no ¹⁴N in a molecule. Where water or a CH₃, NH₃ or NH₄ group turns, a measured coupling is an average, and can be far smaller.", "The remaining notes are on the crystal's structure and ground state.", "In a crystal of molecules, the gap in r²SCAN+rVV10 was typically 35 to 45% narrower than by G₀W₀ in our tests."], "caution": "Some of these results are doubtful; see the notes after them.", "structure": {"cell": {"a": 8.664, "b": 6.531, "c": 11.333, "beta": 104.48}, "sites": [["C", "2a", 0.0066, 0, 0.3341], ["C", "2a", 0.0295, 0.6175, 0.3259], ["C", "2a", 0.06, 0.2964, 0.6354], ["C", "2a", 0.1853, 0.0153, 0.3926], ["C", "2a", 0.1789, 0.3021, 0.101], ["C", "2a", 0.2087, 0.6316, 0.3822], ["C", "2a", 0.2252, 0.8003, 0.9725], ["C", "2a", 0.2492, 0.5919, 0.9993], ["C", "2a", 0.272, 0.837, 0.3512], ["C", "2a", 0.2852, 0.8873, 0.8824], ["C", "2a", 0.3372, 0.4736, 0.9371], ["C", "2a", 0.3696, 0.7701, 0.8164], ["C", "2a", 0.3953, 0.5636, 0.8458], ["C", "2a", 0.4299, 0.8686, 0.7174], ["H", "2a", -0.0156, 0.0137, 0.2347], ["H", "2a", 0.0168, 0.9717, 0.65], ["H", "2a", 0.0086, 0.6182, 0.2264], ["H", "2a", 0.0568, 0.6276, 0.6367], ["H", "2a", 0.0478, 0.2892, 0.5368], ["H", "2a", 0.1096, 0.2748, 0.1673], ["H", "2a", 0.1202, 0.2284, 0.0146], ["H", "2a", 0.1872, 0.2842, 0.6791], ["H", "2a", 0.1561, 0.8887, 0.0221], ["H", "2a", 0.2073, 0.0099, 0.4923], ["H", "2a", 0.2332, 0.6183, 0.4818], ["H", "2a", 0.2344, 0.1601, 0.3699], ["H", "2a", 0.2726, 0.5078, 0.3498], ["H", "2a", 0.2572, 0.8451, 0.2523], ["H", "2a", 0.2663, 0.0478, 0.8596], ["H", "2a", 0.2991, 0.2406, 0.1348], ["H", "2a", 0.3627, 0.3142, 0.9594], ["H", "2a", 0.4625, 0.4693, 0.7977], ["H", "2a", 0.4697, 0.8347, 0.5022], ["H", "2a", 0.489, 0.991, 0.3856], ["H", "2a", 0.5047, 0.7316, 0.3728], ["O", "2a", 0.1808, 0.5185, 0.0859], ["O", "2a", 0.4199, 0.0598, 0.7074], ["O", "2a", 0.4876, 0.753, 0.6486], ["N", "2a", 0.447, 0.8507, 0.4073]], "relaxed_in": "r²SCAN+rVV10", "starting_structure": "a measured one from the Crystallography Open Database"}, "values": {"sites": {"C1": {"Vzz_1e21_V_per_m2": 0.46, "asymmetry": 0.77}, "C2": {"Vzz_1e21_V_per_m2": 0.51, "asymmetry": 0.73}, "C3": {"Vzz_1e21_V_per_m2": -0.69, "asymmetry": 0.26}, "C4": {"Vzz_1e21_V_per_m2": 0.57, "asymmetry": 0.89}, "C5": {"Vzz_1e21_V_per_m2": 4.49, "asymmetry": 0.09}, "C6": {"Vzz_1e21_V_per_m2": 0.6, "asymmetry": 0.84}, "C7": {"Vzz_1e21_V_per_m2": 1.93, "asymmetry": 0.47}, "C8": {"Vzz_1e21_V_per_m2": -3.7, "asymmetry": 0.07}, "C9": {"Vzz_1e21_V_per_m2": 3.41, "asymmetry": 0.02}, "C10": {"Vzz_1e21_V_per_m2": 3.39, "asymmetry": 0.02}, "C11": {"Vzz_1e21_V_per_m2": 1.98, "asymmetry": 0.27}, "C12": {"Vzz_1e21_V_per_m2": 1.96, "asymmetry": 0.43}, "C13": {"Vzz_1e21_V_per_m2": 3.26, "asymmetry": 0.09}, "C14": {"Vzz_1e21_V_per_m2": 3.66, "asymmetry": 0.34}, "H1": {"Vzz_1e21_V_per_m2": 2.7, "asymmetry": 0.02, "isotope": "2H", "quadrupole_coupling_size_MHz": 0.187, "highest_NQR_line_MHz": 0.141}, "H2": {"Vzz_1e21_V_per_m2": 2.78, "asymmetry": 0.02, "isotope": "2H", "quadrupole_coupling_size_MHz": 0.192, "highest_NQR_line_MHz": 0.145}, "H3": {"Vzz_1e21_V_per_m2": 2.7, "asymmetry": 0.01, "isotope": "2H", "quadrupole_coupling_size_MHz": 0.187, "highest_NQR_line_MHz": 0.141}, "H4": {"Vzz_1e21_V_per_m2": 2.78, "asymmetry": 0.02, "isotope": "2H", "quadrupole_coupling_size_MHz": 0.192, "highest_NQR_line_MHz": 0.145}, "H5": {"Vzz_1e21_V_per_m2": 2.74, "asymmetry": 0.02, "isotope": "2H", "quadrupole_coupling_size_MHz": 0.19, "highest_NQR_line_MHz": 0.143}, "H6": {"Vzz_1e21_V_per_m2": 2.77, "asymmetry": 0.09, "isotope": "2H", "quadrupole_coupling_size_MHz": 0.192, "highest_NQR_line_MHz": 0.148}, "H7": {"Vzz_1e21_V_per_m2": 2.66, "asymmetry": 0.1, "isotope": "2H", "quadrupole_coupling_size_MHz": 0.184, "highest_NQR_line_MHz": 0.142}, "H8": {"Vzz_1e21_V_per_m2": 2.71, "asymmetry": 0.02, "isotope": "2H", "quadrupole_coupling_size_MHz": 0.187, "highest_NQR_line_MHz": 0.141}, "H9": {"Vzz_1e21_V_per_m2": 2.92, "asymmetry": 0.07, "isotope": "2H", "quadrupole_coupling_size_MHz": 0.202, "highest_NQR_line_MHz": 0.155}, "H10": {"Vzz_1e21_V_per_m2": 2.64, "asymmetry": 0.03, "isotope": "2H", "quadrupole_coupling_size_MHz": 0.183, "highest_NQR_line_MHz": 0.138}, "H11": {"Vzz_1e21_V_per_m2": 2.66, "asymmetry": 0.01, "isotope": "2H", "quadrupole_coupling_size_MHz": 0.184, "highest_NQR_line_MHz": 0.139}, "H12": {"Vzz_1e21_V_per_m2": 2.71, "asymmetry": 0.02, "isotope": "2H", "quadrupole_coupling_size_MHz": 0.187, "highest_NQR_line_MHz": 0.141}, "H13": {"Vzz_1e21_V_per_m2": 2.68, "asymmetry": 0.03, "isotope": "2H", "quadrupole_coupling_size_MHz": 0.185, "highest_NQR_line_MHz": 0.14}, "H14": {"Vzz_1e21_V_per_m2": 2.63, "asymmetry": 0.07, "isotope": "2H", "quadrupole_coupling_size_MHz": 0.182, "highest_NQR_line_MHz": 0.139}, "H15": {"Vzz_1e21_V_per_m2": 2.89, "asymmetry": 0.03, "isotope": "2H", "quadrupole_coupling_size_MHz": 0.2, "highest_NQR_line_MHz": 0.151}, "H16": {"Vzz_1e21_V_per_m2": 2.69, "asymmetry": 0.09, "isotope": "2H", "quadrupole_coupling_size_MHz": 0.186, "highest_NQR_line_MHz": 0.143}, "H17": {"Vzz_1e21_V_per_m2": 2.92, "asymmetry": 0.08, "isotope": "2H", "quadrupole_coupling_size_MHz": 0.202, "highest_NQR_line_MHz": 0.155}, "H18": {"Vzz_1e21_V_per_m2": 2.93, "asymmetry": 0.04, "isotope": "2H", "quadrupole_coupling_size_MHz": 0.203, "highest_NQR_line_MHz": 0.154}, "H19": {"Vzz_1e21_V_per_m2": 2.17, "asymmetry": 0.03, "isotope": "2H", "quadrupole_coupling_size_MHz": 0.15, "highest_NQR_line_MHz": 0.114}, "H20": {"Vzz_1e21_V_per_m2": 2.49, "asymmetry": 0.02, "isotope": "2H", "quadrupole_coupling_size_MHz": 0.172, "highest_NQR_line_MHz": 0.13}, "H21": {"Vzz_1e21_V_per_m2": 2.08, "asymmetry": 0.02, "isotope": "2H", "quadrupole_coupling_size_MHz": 0.143, "highest_NQR_line_MHz": 0.108}, "O1": {"Vzz_1e21_V_per_m2": 17.2, "asymmetry": 0.7, "isotope": "17O", "quadrupole_coupling_size_MHz": 10.7, "highest_NQR_line_MHz": 2.96}, "O2": {"Vzz_1e21_V_per_m2": -13.2, "asymmetry": 0.49, "isotope": "17O", "quadrupole_coupling_size_MHz": 8.15, "highest_NQR_line_MHz": 2.34}, "O3": {"Vzz_1e21_V_per_m2": -11.7, "asymmetry": 0.79, "isotope": "17O", "quadrupole_coupling_size_MHz": 7.25, "highest_NQR_line_MHz": 1.99}, "N": {"Vzz_1e21_V_per_m2": 2.52, "asymmetry": 0.3, "Vzz_axis": "towards a neighbouring C", "isotope": "14N", "quadrupole_coupling_size_MHz": 1.25, "highest_NQR_line_MHz": 1.03}}}, "ground_state": {"method": "r²SCAN+rVV10", "program": "dft", "energy_above_hull_meV_per_atom": 109, "magnetic_order": "none"}, "notes_on_the_results": {"notes": ["By Löwdin's projections, N's p orbital along the axis of Vzz holds 1.27 electrons, and the two across it 1.42 each on average. These counts move charge from anions to cations, so they compare only between sites with like neighbours, and to about 0.03 electron. In our tests an imbalance of under 0.2 electron followed the gradient poorly.", "Where the asymmetry is near 1, Vzz's sign and axis say little.", "The remaining notes are on the crystal's structure and ground state.", "Its volume ends 8% smaller than in the measured structure from which it began. The calculation leaves out thermal and zero-point expansion."]}, "run_times": {"this_property": ["r²SCAN+rVV10 single point with electric field gradients (78 atoms, 72 k-points): 48 s on 16 vCPUs (Intel Xeon).", "r²SCAN+rVV10 single point (78 atoms, 72 k-points): 48 s on 16 vCPUs (Intel Xeon).", "Together these used 26 vCPU-minutes."]}}